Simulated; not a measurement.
{"formula": "SnO2", "space_group": "P4_2/mnm", "property": "point defect", "of": {"defect": "Se on O's site"}, "method": {"name": "HSE06 supercell at one k-point, with the atoms relaxed from where r²SCAN left them after a search in PBEsol, and corrected for its size, with r²SCAN's changes of energy in a larger supercell of 144 atoms", "program": "VASP 6.6.1, with our DFT code for the band gap and the permittivities, and pydefect 0.10.1 for the correction", "known_error": "This sort of defect wasn't checked systematically, but donors' levels deeper than 0.1 eV were 0.3 eV from measured ones on average, and anion vacancies' 0.5 eV; those tests had no larger supercell and no relaxation in the hybrid. This method failed a later check on impurities of many sorts, though it would have passed without the cases in Ge. It missed 11 of 52 measured levels, and we allowed at most a fifth. With each missed one put at a band edge, it was off by 17% of the gap on average, and a guess of mid-gap by 24%. That leaves out 54 more, which it hadn't settled or hadn't been run for. Of the 33 in hosts other than Ge it missed 2, and was off by 9%, against that guess's 24%."}, "notes": ["Charges from +4 to −2 were calculated, in a supercell of 72 atoms whose images lie 9.5 Å apart. There, at one mean-value k-point, away from Γ, VASP relaxed 29 defect structures with PBEsol, and then, with r²SCAN, the best at each charge that the defect held. A relaxation stops, often at its first step in the second functional, once it is predicted to gain under 4 meV more in the first or 8 meV in the second, and that gain is counted. One that runs out of steps may have up to 50 meV left. The size correction (after Kumagai and Oba) uses a static permittivity of 9.6 to 11.9 by axis.", "No charge more positive than +4 was calculated, though it may reach one, so a level may be missing. An electron that might trap itself beside it wasn't sought. Only the nearest neighbours are listed, so longer bonds may be left out.", "The remaining notes are on the crystal's structure and ground state.", "The gap of an oxide of Zn, Cd, In or tetravalent Sn in r²SCAN is often half the real one."], "caution": "Some of these results are doubtful; see the notes after them.", "structure": {"cell": {"a": 4.76, "c": 3.201}, "sites": [["Sn", "2a", 0, 0, 0], ["O", "4f", 0.3059, 0.3059, 0]], "relaxed_in": "r²SCAN", "starting_structure": "a measured one from the Crystallography Open Database"}, "values": {"host_band_gap_eV": 2.84, "stable_charges": null, "transition_levels": [{"charges": "+4/0", "above_valence_band_eV": null, "below_conduction_band_eV": null}]}, "ground_state": {"method": "r²SCAN", "program": "our DFT code", "energy_above_hull_meV_per_atom": 0, "magnetic_order": "none"}, "notes_on_the_results": {"notes": ["VASP then relaxed the perfect cell and five of the defect's structures in HSE06, on the same lattice. The perfect cell's atoms hardly moved. The valence-band top is the perfect cell's highest level, moved by r²SCAN's step from its k-point to the true top, and the gap of 2.8 eV is HSE06's by our DFT code. These values leave out spin–orbit coupling, which hardly changes the ground state's gap.", "The study in r²SCAN has these doubts. The closed shell at a charge of +2 came out unstable beside a stable open one, from whose structure it wasn't started. So a lower form or spin of it may have been missed, and its energy and levels aren't settled. That charge may be the lowest in mid-gap, so the energy there isn't settled. The hybrid started only from its structures, so a level beside a charge of +2 isn't settled here either.", "With r²SCAN, VASP also relaxed the states that are stable or nearly so in a larger supercell, of 144 atoms whose images lie 13.5 Å apart, and corrected them likewise. That changed their energies by −0.01 eV at +4, −0.09 eV at +3, −0.09 eV at +2, −0.08 eV at +1 and −0.02 eV at 0. HSE06 wasn't run in that cell, and its energies at those charges are given the same changes.", "As the Fermi level rises through the gap, the defect's charge seems to go from +4 to 0. (+4/0) isn't settled, and came out 1.44 eV above the valence-band top and 1.40 eV below the conduction-band bottom. It takes more than one electron at once (negative U), and there the charge +3 lies 0.31 eV higher, +2 lies 0.15 eV higher and +1 lies 0.09 eV higher. No negative state was found to be stable in the gap.", "Counting from the valence-band top, the study from r²SCAN's energies, in the same gap, has (+4/+1) at 1.39 eV; (+1/0) at 1.48 eV. Not all of that study's levels are settled.", "At a charge of 0, it has 3 Sn at 2.39 to 2.42 Å and 6 O at 2.77 to 2.90 Å, where O had 3 Sn at 2.06 Å and 5 O at 2.61 to 2.92 Å, and lies 0.6 Å off the site. At a charge of +4, it has 2 O at 1.76 Å, where O had 3 Sn at 2.06 Å (of which 3 Sn are now 2.57 to 3.26 Å away), and lies 1.4 Å off the site, and one Sn atom has moved 1.5 Å away from the defect's site.", "At a charge of +2 it can rearrange, but the best such structure that was found misses being stable by 0.15 eV where it comes nearest: it has 1 O at 1.83 Å, where O had 3 Sn at 2.06 Å (of which 3 Sn are now 2.43 to 2.58 Å away), and lies 0.9 Å off the site, and one O atom has moved 0.7 Å towards the defect's site.", "The defect's own relaxation in HSE06 gained 0.04 eV at +4, 0.04 eV at +3, 0.06 eV at +2, 0.02 eV at +1 and 0.01 eV at 0.", "The following capture's numbers are only for information, and aren't settled, since one of its two states isn't counted as stable. At a charge of +1 the defect can capture an electron from the conduction-band bottom, which frees 1.49 eV. The atoms then move, by 2.3 amu^½ Å in mass-weighted distance, and give 0.95 eV to phonons, so the emission peaks at 0.55 eV. Of that relaxation, 0.30 eV is the correction for the cell's size, mostly for the ions' polarisation beyond it. The motion and its forces are only those within the cell. By the forces that set off that motion, the phonons' mean energy is 54 meV, and so the Huang–Rhys factor is 17. That makes the band 0.53 eV wide at half its height in the cold, and 0.60 eV at 300 K. The two states' parabolas cross 0.08 eV up, which is the classical barrier to capture without light. Any error in HSE06's gap passes into these energies. This capture is at the level (+1/0), 1.35 eV above the valence-band top and 1.49 eV below the conduction-band bottom. That isn't among the levels above, since the state at a charge of +1 misses being stable by 0.09 eV where it comes nearest. In that state, with one unpaired electron and 58% of the atoms' spin on one Se, it has 3 Sn at 2.41 to 2.48 Å and 6 O at 2.64 to 2.89 Å, where O had 3 Sn at 2.06 Å and 5 O at 2.61 to 2.92 Å, and lies 0.6 Å off the site.", "HSE06 often makes so wide a gap too narrow, by a few tenths of an eV or, in the widest, by over 2 eV, so levels may lie further from one edge or both than is given, and one just inside the true gap may be missed.", "This defect has settled charges or levels only in r²SCAN, so no other functional confirms them."]}, "run_times": {"this_property": ["Our DFT code, r²SCAN single point (6 atoms, 175 k-points): 2 s on 4 vCPUs (AMD EPYC).", "Our DFT code, HSE06 single point (6 atoms, 175 k-points): 9 s on 16 vCPUs (AMD EPYC).", "Our DFT code, r²SCAN single point with band energies (6 atoms, 250 k-points, bands at 4 k-points): 5 s on 4 vCPUs (AMD EPYC).", "Our DFT code, r²SCAN DFPT Γ-point phonons, permittivity and Born charges with their ground state (6 atoms, 192 k-points, further k-points of its own for the field's response): 4 s on one H100 GPU.", "pydefect, finite-size charge corrections, 39 runs: 2 to 3 s each on 4 vCPUs, summing to 92 s.", "Its runs, timed or not, include those on the perfect crystal, and the semilocal search for the defect's structures."]}}